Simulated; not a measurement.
{"formula": "Ba3ZnSi2", "space_group": "P2_1/c", "property": "large polarons", "method": {"name": "r²SCAN, by Fröhlich's model and Feynman's solution of it, from the band masses, the Born charges and the vibrations at Γ", "program": "dft", "known_error": "In our tests on six simple semiconductors and halides, the electrons' coupling lay within 20% of the value that follows from measurements in five (listed by Devreese, arXiv:cond-mat/0004497) and was half of it in CuCl (whose measured phonon we took from memory), and holes, edges of d or f bands and compounds of Pb, Bi or Po weren't tested."}, "notes": ["Masses are in electron masses, at the polar phonons' energy from each band edge, and α is the Fröhlich coupling. The model leaves out short-range forces, which can trap a carrier whatever its α.", "Here k is in the reciprocal vectors of the cell that is given."], "caution": "Some of these results are doubtful; see the notes after them.", "structure": {"cell": {"a": 8.002, "b": 11.314, "c": 10.596, "beta": 109.53}, "sites": [["Ba", "4e", 0.2068, 0.0245, 0.3872], ["Ba", "4e", 0.2463, 0.0638, 0.9784], ["Ba", "4e", 0.29, 0.7234, 0.1869], ["Zn", "4e", 0.2177, 0.1786, 0.6729], ["Si", "4e", 0.0312, 0.7068, 0.3774], ["Si", "4e", 0.4487, 0.0455, 0.7259]], "relaxed_in": "r²SCAN", "starting_structure": "a calculated one from the Alexandria database"}, "values": {"electron_frohlich_coupling": null, "electron_polaron_binding_meV": null, "electron_polaron_mass_m_e": null, "hole_frohlich_coupling": 1.56, "hole_polaron_binding_meV": 31, "hole_polaron_mass_m_e": 2.1, "mean_longitudinal_polar_phonon_meV": 19}, "ground_state": {"method": "r²SCAN", "program": "dft", "energy_above_hull_meV_per_atom": 42, "magnetic_order": "none"}, "notes_on_the_results": {"notes": ["ε∞ is 11.61 and ε₀ is 23.1, and 1/ε∞ − 1/ε₀, as a mean over directions, is 0.0429. The longitudinal polar modes that screen most lie between 11 and 47 meV. One mean stands for them only roughly.", "Electrons, at a point near k = (0.44, 0.17, −0.33): the conductivity mass is 1.7, and α uses ⟨√m⟩² = 1.6. Summed over the polar modes, α is 1.47, and with a mean phonon of 20 meV the length √(ħ/2mω) is 11.1 Å. The polaron is bound by 29.2 meV, and its mass is 2.2. With the band's anisotropy, the coupling adds to the polaron's mass, to first order, as α = 1.63 would in a round band. By direction and band, the masses run from about 1.0 to 3.1 or more, so one mass stands for them only roughly. None of these numbers for the electrons counts as a value, since in r²SCAN another valley at a point near k = (0.21, 0.4, 0.35), or a flat stretch of the band, lies within 0.05 eV of their edge, and the model leaves that out.", "Holes, at Γ: the conductivity mass is 1.5, and α uses ⟨√m⟩² = 1.8. Summed over the polar modes, α is 1.56, and with a mean phonon of 20 meV the length √(ħ/2mω) is 10.5 Å. The polaron is bound by 31.2 meV, and its mass is 2.1. With the band's anisotropy, the coupling adds to the polaron's mass, to first order, as α = 1.76 would in a round band. By direction and band, the masses run from about 1.0 to 4.5 or more, so one mass stands for them only roughly.", "Each band within 0.12 eV of an edge is calculated out to 0.4 Å⁻¹ from it, and interpolated smoothly between the calculated directions. The conductivity mass is from the carriers' mean squared speed in those bands, by Boltzmann's weights. Their kT is set to two fifths of the phonons' energy, so that a parabolic band's current would be carried at that energy.", "For the coupling and the range of masses, a band is taken as a parabola in each direction, which understates α and the polaron's mass where it flattens further out. Where it doesn't reach the phonons' energy, the parabola is fitted where it comes nearest to that, and is rough. In the coupling, a split-off band counts by its Boltzmann factor at 300 K, or is left out if it's over 0.04 eV away and flat in some direction. A polaron's mass is the conductivity mass times the factor that Feynman's whole solution gives for the ellipsoid that best fits its band.", "With so narrow a calculated gap, ε∞ and a light band's mass can be far off, and the polarons' values with them.", "The remaining notes are on the crystal's structure and ground state.", "At its size, the gap in r²SCAN is typically 20 to 40% too narrow, by our tests, and can be under half the real one."]}, "run_times": {"this_property": ["r²SCAN DFPT Γ-point phonons, permittivity and Born charges with their ground state (24 atoms, 48 k-points, further k-points of its own for the field's response): 8.1 min on 16 vCPUs (Intel Xeon).", "r²SCAN single point with band energies, 5 runs (24 atoms, 24 k-points): from 16 s (bands at 1 k-point) to 3.0 min (bands at 393 k-points) on 16 vCPUs (Intel Xeon), summing to 6.4 min.", "Together these used 3.9 vCPU-hours."]}}